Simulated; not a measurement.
{"material": "amorphous Hf₀.₈Sr₀.₂O₁.₅₄N₀.₁₇ on GaN", "family": "amorphous insulators on GaN and silicon carbide", "design": {"channel": "GaN", "host": "Hf", "guest": "Sr", "share": 0.2, "nitrogen": 0.1}, "what": "one periodic stack of amorphous Hf₀.₈Sr₀.₂O₁.₅₄N₀.₁₇ and GaN(0001), with two interfaces", "formula": "Ga120Hf32Sr8H18N128O69", "method": "Quenched from the melt with the learned potential PET-MAD, and partly relaxed in r²SCAN with the channel's inner planes held. The barriers use this stack's line-up, HSE06 edges for the channel, and dielectric-dependent PBE0 edges for the vibrating glass. The channel is two mirrored halves, whose backs are capped with hydrogen and face each other across a gap.", "check_against_measurements": {"summary": "Barriers for holes were compared with 18 photoemission values from three groups, mostly of simple oxides on GaN. A change of insulator within one group's values was 0.63 eV off, against 1.03 eV for predicting no change, but among the metal oxides alone it was hardly better than predicting no change. Barriers for electrons failed the same check (1.6 eV off, no better than no change), and oxynitrides, the interface's own dipole and the other properties are unchecked.", "properties": {"barrier for holes": {"bar": "missed, with an error in a change of 0.63 eV, where 0.5 was allowed and predicting no change gives 1.03", "least_change_taken_as_resolved": "0.65 eV"}}, "failed": {"barrier for electrons": "an error in a change of 1.63 eV, against a bar of 0.50 and 1.60 for predicting no change"}}, "known_limit": "Against 12 measured cases on GaN and SiC, ten of this method's conduction edges were within about 0.8 eV, as often high as low. MgO's was about 3 eV too low, and that of an oxide of Al and Ti 1.5 eV too high. So a change in the barrier for electrons between insulators was no better than predicting none.", "caveats": ["By our own rule, a cell is partly crystallised if its cations' strongest Bragg peak is over half a perfect crystal's. Glassy ones have 0.15 to 0.4 of it, and some lie between.", "The hybrid's gaps of these glasses can miss those of real films by about 2 eV either way. Silica's is 9.9 eV against a measured 8.9 (Afanas'ev and Stesmans, 2000), and MgO's barriers on GaN are 2.3 eV for holes and 0.1 for electrons, against a measured 1.2 and 2.8 (Supardan and colleagues, 2019)."], "against_photoemission": "This very pair wasn't compared. In the check's HfO₂ on GaN, the barrier for holes is 0.31 eV above the median of 2 series of measurements (whose values span 1.3 eV). Nitrogen moves the valence edge, and this design may miss by another amount.", "quench_ps": 13.8, "partly_crystallised": false, "strongest_bragg_peak_of_the_cations": 0.298, "barriers_ev": {"electrons": 1.737, "holes": 0.426}, "r2scan_gap_at_one_k_point_ev": 1.819, "largest_force_left_ev_angstrom": 0.116, "structure_from_learned_potential": {"lattice_angstrom": [[9.567, 5.524, 0.0], [-9.567, 5.524, 0.0], [0.0, 0.0, 46.359]], "sites_fractional": [["Ga", 0.0013, 0.4972, 0.6064], ["Ga", 0.1691, 0.8291, 0.6067], ["Ga", 0.0002, 0.9972, 0.598], ["Ga", 0.1671, 0.3338, 0.6051], ["Ga", 0.3336, 0.6633, 0.6043], ["Ga", 0.3358, 0.1618, 0.6054], ["Ga", 0.4997, 0.4936, 0.6028], ["Ga", 0.6672, 0.8318, 0.6048], ["Ga", 0.5025, 0.9957, 0.6065], ["Ga", 0.6667, 0.3269, 0.6041], ["Ga", 0.8333, 0.6607, 0.6058], ["Ga", 0.833, 0.1629, 0.6082], ["N", 0.1665, 0.6633, 0.5913], ["N", 0.3339, 0.996, 0.5918], ["N", 0.1686, 0.1656, 0.592], ["N", 0.3339, 0.4969, 0.5906], ["N", 0.5008, 0.8302, 0.5909], ["N", 0.4995, 0.3278, 0.5904], ["N", 0.668, 0.6644, 0.5915], ["N", 0.8335, 0.9975, 0.5912], ["N", 0.6685, 0.1614, 0.5916], ["N", 0.8347, 0.4954, 0.5915], ["N", 0.0013, 0.8296, 0.5924], ["N", 0.9982, 0.3277, 0.5923], ["Ga", 0.1664, 0.6659, 0.5494], ["Ga", 0.3338, 0.9992, 0.5497], ["Ga", 0.169, 0.1686, 0.5486], ["Ga", 0.3334, 0.5002, 0.5488], ["Ga", 0.4998, 0.8333, 0.5492], ["Ga", 0.5002, 0.3325, 0.5487], ["Ga", 0.6672, 0.6668, 0.5493], ["Ga", 0.8315, 0.0003, 0.5486], ["Ga", 0.6669, 0.1655, 0.5496], ["Ga", 0.8338, 0.499, 0.5494], ["Ga", 0.0005, 0.8308, 0.5488], ["Ga", 0.999, 0.3324, 0.5499], ["N", 0.0, 0.5, 0.5354], ["N", 0.1667, 0.8333, 0.5354], ["N", 0.0, 0.0, 0.5354], ["N", 0.1667, 0.3333, 0.5354], ["N", 0.3333, 0.6667, 0.5354], ["N", 0.3333, 0.1667, 0.5354], ["N", 0.5, 0.5, 0.5354], ["N", 0.6667, 0.8333, 0.5354], ["N", 0.5, 0.0, 0.5354], ["N", 0.6667, 0.3333, 0.5354], ["N", 0.8333, 0.6667, 0.5354], ["N", 0.8333, 0.1667, 0.5354], ["Ga", 0.0, 0.5, 0.4932], ["Ga", 0.1667, 0.8333, 0.4932], ["Ga", 0.0, 0.0, 0.4932], ["Ga", 0.1667, 0.3333, 0.4932], ["Ga", 0.3333, 0.6667, 0.4932], ["Ga", 0.3333, 0.1667, 0.4932], ["Ga", 0.5, 0.5, 0.4932], ["Ga", 0.6667, 0.8333, 0.4932], ["Ga", 0.5, 0.0, 0.4932], ["Ga", 0.6667, 0.3333, 0.4932], ["Ga", 0.8333, 0.6667, 0.4932], ["Ga", 0.8333, 0.1667, 0.4932], ["N", 0.1667, 0.6667, 0.4794], ["N", 0.3333, 1.0, 0.4794], ["N", 0.1667, 0.1667, 0.4794], ["N", 0.3333, 0.5, 0.4794], ["N", 0.5, 0.8333, 0.4794], ["N", 0.5, 0.3333, 0.4794], ["N", 0.6667, 0.6667, 0.4794], ["N", 0.8333, 1.0, 0.4794], ["N", 0.6667, 0.1667, 0.4794], ["N", 0.8333, 0.5, 0.4794], ["N", 0.0, 0.8333, 0.4794], ["N", 1.0, 0.3333, 0.4794], ["Ga", 0.1667, 0.6667, 0.4372], ["Ga", 0.3333, 1.0, 0.4372], ["Ga", 0.1667, 0.1667, 0.4372], ["Ga", 0.3333, 0.5, 0.4372], ["Ga", 0.5, 0.8333, 0.4372], ["Ga", 0.5, 0.3333, 0.4372], ["Ga", 0.6667, 0.6667, 0.4372], ["Ga", 0.8333, 1.0, 0.4372], ["Ga", 0.6667, 0.1667, 0.4372], ["Ga", 0.8333, 0.5, 0.4372], ["Ga", 0.0, 0.8333, 0.4372], ["Ga", 1.0, 0.3333, 0.4372], ["N", 0.0, 0.5, 0.4233], ["N", 0.1667, 0.8333, 0.4233], ["N", 0.0, 0.0, 0.4233], ["N", 0.1667, 0.3333, 0.4233], ["N", 0.3333, 0.6667, 0.4233], ["N", 0.3333, 0.1667, 0.4233], ["N", 0.5, 0.5, 0.4233], ["N", 0.6667, 0.8333, 0.4233], ["N", 0.5, 0.0, 0.4233], ["N", 0.6667, 0.3333, 0.4233], ["N", 0.8333, 0.6667, 0.4233], ["N", 0.8333, 0.1667, 0.4233], ["Ga", 0.0, 0.5, 0.3811], ["Ga", 0.1667, 0.8333, 0.3811], ["Ga", 0.0, 0.0, 0.3811], ["Ga", 0.1667, 0.3333, 0.3811], ["Ga", 0.3333, 0.6667, 0.3811], ["Ga", 0.3333, 0.1667, 0.3811], ["Ga", 0.5, 0.5, 0.3811], ["Ga", 0.6667, 0.8333, 0.3811], ["Ga", 0.5, 0.0, 0.3811], ["Ga", 0.6667, 0.3333, 0.3811], ["Ga", 0.8333, 0.6667, 0.3811], ["Ga", 0.8333, 0.1667, 0.3811], ["N", 0.1667, 0.6667, 0.3673], ["N", 0.3333, 1.0, 0.3673], ["N", 0.1667, 0.1667, 0.3673], ["N", 0.3333, 0.5, 0.3673], ["N", 0.5, 0.8333, 0.3673], ["N", 0.5, 0.3333, 0.3673], ["N", 0.6667, 0.6667, 0.3673], ["N", 0.8333, 1.0, 0.3673], ["N", 0.6667, 0.1667, 0.3673], ["N", 0.8333, 0.5, 0.3673], ["N", 0.0, 0.8333, 0.3673], ["N", 1.0, 0.3333, 0.3673], ["H", 0.3333, 1.0, 0.3453], ["H", 0.1667, 0.1667, 0.3453], ["H", 0.3333, 0.5, 0.3453], ["H", 0.5, 0.8333, 0.3453], ["H", 0.6667, 0.6667, 0.3453], ["H", 0.6667, 0.1667, 0.3453], ["H", 0.8333, 0.5, 0.3453], ["H", 0.0, 0.8333, 0.3453], ["H", 1.0, 0.3333, 0.3453], ["Ga", 0.0052, 0.5047, 0.9984], ["Ga", 0.1671, 0.8389, 0.9968], ["Ga", 0.9949, 0.0062, 0.9988], ["Ga", 0.1637, 0.3375, 0.0034], ["Ga", 0.34, 0.6736, 0.9967], ["Ga", 0.3287, 0.172, 0.9975], ["Ga", 0.4977, 0.5011, 0.0027], ["Ga", 0.6655, 0.8382, 0.0023], ["Ga", 0.4965, 0.0052, 0.9974], ["Ga", 0.6645, 0.3352, 0.9982], ["Ga", 0.8309, 0.6679, 0.0083], ["Ga", 0.8336, 0.1778, 0.9985], ["N", 0.1709, 0.6745, 0.0118], ["N", 0.3295, 0.0053, 0.0125], ["N", 0.1631, 0.1675, 0.0139], ["N", 0.3334, 0.5055, 0.0145], ["N", 0.4982, 0.8397, 0.0133], ["N", 0.4984, 0.3335, 0.0137], ["N", 0.665, 0.6689, 0.0158], ["N", 0.8321, 0.0076, 0.0136], ["N", 0.6624, 0.17, 0.0129], ["N", 0.8345, 0.501, 0.0127], ["N", 0.9984, 0.8381, 0.0123], ["N", 0.9979, 0.3396, 0.0151], ["Ga", 0.1681, 0.6681, 0.0546], ["Ga", 0.3335, 0.001, 0.0548], ["Ga", 0.1671, 0.1666, 0.0559], ["Ga", 0.3331, 0.5016, 0.0563], ["Ga", 0.4983, 0.8342, 0.0555], ["Ga", 0.4995, 0.332, 0.0557], ["Ga", 0.6649, 0.6669, 0.0578], ["Ga", 0.8339, 0.0021, 0.0557], ["Ga", 0.6656, 0.1662, 0.0551], ["Ga", 0.8336, 0.4972, 0.0563], ["Ga", 0.003, 0.8366, 0.0562], ["Ga", 0.9989, 0.3337, 0.0564], ["N", 0.0, 0.5, 0.0698], ["N", 0.1667, 0.8333, 0.0698], ["N", 0.0, 0.0, 0.0698], ["N", 0.1667, 0.3333, 0.0698], ["N", 0.3333, 0.6667, 0.0698], ["N", 0.3333, 0.1667, 0.0698], ["N", 0.5, 0.5, 0.0698], ["N", 0.6667, 0.8333, 0.0698], ["N", 0.5, 0.0, 0.0698], ["N", 0.6667, 0.3333, 0.0698], ["N", 0.8333, 0.6667, 0.0698], ["N", 0.8333, 0.1667, 0.0698], ["Ga", 0.0, 0.5, 0.112], ["Ga", 0.1667, 0.8333, 0.112], ["Ga", 0.0, 0.0, 0.112], ["Ga", 0.1667, 0.3333, 0.112], ["Ga", 0.3333, 0.6667, 0.112], ["Ga", 0.3333, 0.1667, 0.112], ["Ga", 0.5, 0.5, 0.112], ["Ga", 0.6667, 0.8333, 0.112], ["Ga", 0.5, 0.0, 0.112], ["Ga", 0.6667, 0.3333, 0.112], ["Ga", 0.8333, 0.6667, 0.112], ["Ga", 0.8333, 0.1667, 0.112], ["N", 0.1667, 0.6667, 0.1259], ["N", 0.3333, 1.0, 0.1259], ["N", 0.1667, 0.1667, 0.1259], ["N", 0.3333, 0.5, 0.1259], ["N", 0.5, 0.8333, 0.1259], ["N", 0.5, 0.3333, 0.1259], ["N", 0.6667, 0.6667, 0.1259], ["N", 0.8333, 1.0, 0.1259], ["N", 0.6667, 0.1667, 0.1259], ["N", 0.8333, 0.5, 0.1259], ["N", 0.0, 0.8333, 0.1259], ["N", 1.0, 0.3333, 0.1259], ["Ga", 0.1667, 0.6667, 0.1681], ["Ga", 0.3333, 1.0, 0.1681], ["Ga", 0.1667, 0.1667, 0.1681], ["Ga", 0.3333, 0.5, 0.1681], ["Ga", 0.5, 0.8333, 0.1681], ["Ga", 0.5, 0.3333, 0.1681], ["Ga", 0.6667, 0.6667, 0.1681], ["Ga", 0.8333, 1.0, 0.1681], ["Ga", 0.6667, 0.1667, 0.1681], ["Ga", 0.8333, 0.5, 0.1681], ["Ga", 0.0, 0.8333, 0.1681], ["Ga", 1.0, 0.3333, 0.1681], ["N", 0.0, 0.5, 0.1819], ["N", 0.1667, 0.8333, 0.1819], ["N", 0.0, 0.0, 0.1819], ["N", 0.1667, 0.3333, 0.1819], ["N", 0.3333, 0.6667, 0.1819], ["N", 0.3333, 0.1667, 0.1819], ["N", 0.5, 0.5, 0.1819], ["N", 0.6667, 0.8333, 0.1819], ["N", 0.5, 0.0, 0.1819], ["N", 0.6667, 0.3333, 0.1819], ["N", 0.8333, 0.6667, 0.1819], ["N", 0.8333, 0.1667, 0.1819], ["Ga", 0.0, 0.5, 0.2241], ["Ga", 0.1667, 0.8333, 0.2241], ["Ga", 0.0, 0.0, 0.2241], ["Ga", 0.1667, 0.3333, 0.2241], ["Ga", 0.3333, 0.6667, 0.2241], ["Ga", 0.3333, 0.1667, 0.2241], ["Ga", 0.5, 0.5, 0.2241], ["Ga", 0.6667, 0.8333, 0.2241], ["Ga", 0.5, 0.0, 0.2241], ["Ga", 0.6667, 0.3333, 0.2241], ["Ga", 0.8333, 0.6667, 0.2241], ["Ga", 0.8333, 0.1667, 0.2241], ["N", 0.1667, 0.6667, 0.2379], ["N", 0.3333, 1.0, 0.2379], ["N", 0.1667, 0.1667, 0.2379], ["N", 0.3333, 0.5, 0.2379], ["N", 0.5, 0.8333, 0.2379], ["N", 0.5, 0.3333, 0.2379], ["N", 0.6667, 0.6667, 0.2379], ["N", 0.8333, 1.0, 0.2379], ["N", 0.6667, 0.1667, 0.2379], ["N", 0.8333, 0.5, 0.2379], ["N", 0.0, 0.8333, 0.2379], ["N", 1.0, 0.3333, 0.2379], ["H", 0.3333, 1.0, 0.2599], ["H", 0.1667, 0.1667, 0.2599], ["H", 0.3333, 0.5, 0.2599], ["H", 0.5, 0.8333, 0.2599], ["H", 0.6667, 0.6667, 0.2599], ["H", 0.6667, 0.1667, 0.2599], ["H", 0.8333, 0.5, 0.2599], ["H", 0.0, 0.8333, 0.2599], ["H", 1.0, 0.3333, 0.2599], ["O", 0.5576, 0.6781, 0.744], ["O", 0.7752, 0.4365, 0.8005], ["Hf", 0.6962, 0.001, 0.6762], ["O", 0.1667, 0.0555, 0.9092], ["Hf", 0.3261, 0.011, 0.9342], ["O", 0.501, 0.8027, 0.6906], ["O", 0.7316, 0.7925, 0.9121], ["Hf", 0.6788, 0.7714, 0.8705], ["O", 0.7934, 0.4562, 0.6982], ["O", 0.4395, 0.1483, 0.8336], ["Sr", 0.9655, 0.8347, 0.9256], ["N", 0.8006, 0.9776, 0.7107], ["O", 0.1463, 0.2757, 0.7533], ["O", 0.8136, 0.6587, 0.7453], ["Hf", 0.262, 0.7397, 0.7793], ["O", 0.8915, 0.222, 0.7507], ["O", 0.3584, 0.9817, 0.6968], ["O", 0.3471, 0.5038, 0.6926], ["N", 0.3201, 0.1909, 0.9558], ["Hf", 0.3905, 0.6688, 0.7246], ["Hf", 0.7781, 0.8251, 0.7413], ["O", 0.563, 0.5881, 0.8506], ["O", 0.7768, 0.8673, 0.7831], ["Sr", 0.8371, 0.362, 0.9249], ["Hf", 0.2732, 0.9372, 0.8395], ["O", 0.5342, 0.5011, 0.9087], ["Hf", 0.004, 0.1474, 0.723], ["O", 0.8328, 0.2071, 0.9604], ["O", 0.49, 0.318, 0.6904], ["Hf", 0.6851, 0.4865, 0.6682], ["O", 0.2519, 0.3879, 0.9127], ["O", 0.9879, 0.0202, 0.9584], ["O", 0.4725, 0.7043, 0.8955], ["O", 0.9533, 0.3697, 0.8563], ["Hf", 0.5954, 0.2596, 0.7965], ["O", 0.6668, 0.8155, 0.9636], ["O", 0.1216, 0.9725, 0.8489], ["Hf", 0.1342, 0.4622, 0.673], ["O", 0.2493, 0.5678, 0.7551], ["N", 0.0803, 0.5787, 0.7966], ["Hf", 0.3292, 0.8248, 0.6686], ["O", 0.004, 0.9564, 0.7361], ["O", 0.337, 0.1663, 0.6455], ["O", 0.6883, 0.17, 0.8327], ["Hf", 0.5031, 0.3455, 0.937], ["O", 0.173, 0.7205, 0.8493], ["Hf", 0.5399, 0.6656, 0.9372], ["O", 0.4736, 0.0071, 0.9577], ["O", 0.3429, 0.6588, 0.6446], ["Hf", 0.4902, 0.0547, 0.7381], ["O", 0.0218, 0.4905, 0.6454], ["Sr", 0.2566, 0.2548, 0.8036], ["Sr", 0.001, 0.6847, 0.7048], ["Hf", 0.1176, 0.5061, 0.8347], ["O", 0.6648, 0.3615, 0.958], ["O", 0.9134, 0.735, 0.8052], ["O", 0.9499, 0.4814, 0.7453], ["Hf", 0.1864, 0.51, 0.9392], ["O", 0.6408, 0.2705, 0.7504], ["O", 0.0796, 0.0233, 0.7934], ["Hf", 0.0655, 0.3945, 0.7679], ["O", 0.292, 0.2966, 0.8574], ["N", 0.3628, 0.6591, 0.9558], ["O", 0.4316, 0.7696, 0.8018], ["Hf", 0.1229, 0.1278, 0.872], ["N", 0.501, 0.9889, 0.6469], ["O", 0.4992, 0.4844, 0.6435], ["O", 0.9938, 0.1145, 0.8385], ["O", 0.1552, 0.1862, 0.6947], ["Hf", 0.1513, 0.9609, 0.7622], ["O", 0.8567, 0.7877, 0.8586], ["Hf", 0.5782, 0.9607, 0.8192], ["O", 0.4485, 0.9222, 0.8525], ["Sr", 0.7503, 0.0157, 0.9321], ["O", 0.7056, 0.1306, 0.8906], ["O", 0.0257, 0.5148, 0.9588], ["O", 0.1766, 0.8164, 0.6459], ["O", 0.2985, 0.8997, 0.8977], ["O", 0.5536, 0.0575, 0.7821], ["Hf", 0.5225, 0.6573, 0.6657], ["O", 0.1469, 0.336, 0.9637], ["Hf", 0.8094, 0.3059, 0.7225], ["O", 0.3977, 0.8406, 0.7431], ["Hf", 0.8605, 0.1605, 0.8618], ["N", 0.6385, 0.133, 0.7011], ["O", 0.2087, 0.6485, 0.696], ["Hf", 0.5781, 0.1884, 0.8709], ["N", 0.7206, 0.9259, 0.8405], ["Sr", 0.5674, 0.4456, 0.7365], ["O", 0.2561, 0.9068, 0.7978], ["O", 0.8265, 0.636, 0.6446], ["Hf", 0.9181, 0.6014, 0.7764], ["Hf", 0.5027, 0.146, 0.6709], ["O", 0.1293, 0.3739, 0.8074], ["O", 0.1503, 0.5862, 0.9032], ["Hf", 0.3899, 0.478, 0.8777], ["Hf", 0.9107, 0.9108, 0.8196], ["O", 0.1907, 0.3497, 0.645], ["O", 0.6454, 0.6211, 0.6912], ["N", 0.9791, 0.1498, 0.8972], ["O", 0.1073, 0.7654, 0.7534], ["Sr", 0.5557, 0.6358, 0.7988], ["O", 0.1587, 0.8643, 0.9572], ["O", 0.6425, 0.3125, 0.6438], ["O", 0.8234, 0.1284, 0.6466], ["O", 0.2982, 0.5677, 0.8548], ["Hf", 0.3083, 0.737, 0.8825], ["Hf", 0.3142, 0.3018, 0.6714], ["O", 0.4722, 0.1883, 0.908], ["O", 0.3424, 0.0978, 0.7495], ["O", 0.7011, 0.3808, 0.8772], ["O", 0.5015, 0.3711, 0.788], ["Sr", 0.849, 0.569, 0.8473], ["Hf", 0.1323, 0.1876, 0.9365], ["O", 0.6629, 0.8306, 0.6451], ["O", 0.9904, 0.3202, 0.6996], ["O", 0.5168, 0.5075, 0.963]]}, "structure_after_r2scan": {"lattice_angstrom": [[9.567, 5.524, 0.0], [-9.567, 5.524, 0.0], [0.0, 0.0, 46.359]], "sites_fractional": [["Ga", 0.0022, 0.4969, 0.6068], ["Ga", 0.1701, 0.8288, 0.607], ["Ga", 0.0009, 0.9971, 0.5988], ["Ga", 0.1679, 0.3332, 0.6054], ["Ga", 0.3344, 0.6629, 0.6047], ["Ga", 0.3364, 0.1611, 0.6057], ["Ga", 0.5004, 0.4932, 0.603], ["Ga", 0.668, 0.831, 0.605], ["Ga", 0.5033, 0.9954, 0.6069], ["Ga", 0.6675, 0.3263, 0.6044], ["Ga", 0.8343, 0.6605, 0.6061], ["Ga", 0.8337, 0.1623, 0.6085], ["N", 0.1674, 0.6629, 0.5915], ["N", 0.3345, 0.9956, 0.5918], ["N", 0.1693, 0.1652, 0.5921], ["N", 0.3346, 0.4965, 0.5908], ["N", 0.5016, 0.8296, 0.5911], ["N", 0.5003, 0.3274, 0.5906], ["N", 0.6689, 0.6638, 0.5915], ["N", 0.8342, 0.997, 0.5913], ["N", 0.6695, 0.1612, 0.5917], ["N", 0.8355, 0.4949, 0.5917], ["N", 0.0022, 0.8295, 0.5925], ["N", 0.9993, 0.3276, 0.5924], ["Ga", 0.1665, 0.6659, 0.5497], ["Ga", 0.3339, 0.9992, 0.5499], ["Ga", 0.169, 0.1686, 0.5489], ["Ga", 0.3334, 0.5002, 0.549], ["Ga", 0.4998, 0.8333, 0.5494], ["Ga", 0.5003, 0.3324, 0.5489], ["Ga", 0.6672, 0.6667, 0.5494], ["Ga", 0.8316, 0.0003, 0.5489], ["Ga", 0.6669, 0.1655, 0.5498], ["Ga", 0.8339, 0.4989, 0.5497], ["Ga", 0.0005, 0.8308, 0.5491], ["Ga", 0.9991, 0.3325, 0.5502], ["N", 0.0, 0.5, 0.5354], ["N", 0.1667, 0.8333, 0.5354], ["N", 0.0, 0.0, 0.5354], ["N", 0.1667, 0.3333, 0.5354], ["N", 0.3333, 0.6667, 0.5354], ["N", 0.3333, 0.1667, 0.5354], ["N", 0.5, 0.5, 0.5354], ["N", 0.6667, 0.8333, 0.5354], ["N", 0.5, 0.0, 0.5354], ["N", 0.6667, 0.3333, 0.5354], ["N", 0.8333, 0.6667, 0.5354], ["N", 0.8333, 0.1667, 0.5354], ["Ga", 0.0, 0.5, 0.4932], ["Ga", 0.1667, 0.8333, 0.4932], ["Ga", 0.0, 0.0, 0.4932], ["Ga", 0.1667, 0.3333, 0.4932], ["Ga", 0.3333, 0.6667, 0.4932], ["Ga", 0.3333, 0.1667, 0.4932], ["Ga", 0.5, 0.5, 0.4932], ["Ga", 0.6667, 0.8333, 0.4932], ["Ga", 0.5, 0.0, 0.4932], ["Ga", 0.6667, 0.3333, 0.4932], ["Ga", 0.8333, 0.6667, 0.4932], ["Ga", 0.8333, 0.1667, 0.4932], ["N", 0.1667, 0.6667, 0.4794], ["N", 0.3333, 1.0, 0.4794], ["N", 0.1667, 0.1667, 0.4794], ["N", 0.3333, 0.5, 0.4794], ["N", 0.5, 0.8333, 0.4794], ["N", 0.5, 0.3333, 0.4794], ["N", 0.6667, 0.6667, 0.4794], ["N", 0.8333, 1.0, 0.4794], ["N", 0.6667, 0.1667, 0.4794], ["N", 0.8333, 0.5, 0.4794], ["N", 0.0, 0.8333, 0.4794], ["N", 1.0, 0.3333, 0.4794], ["Ga", 0.1667, 0.6667, 0.4372], ["Ga", 0.3333, 1.0, 0.4372], ["Ga", 0.1667, 0.1667, 0.4372], ["Ga", 0.3333, 0.5, 0.4372], ["Ga", 0.5, 0.8333, 0.4372], ["Ga", 0.5, 0.3333, 0.4372], ["Ga", 0.6667, 0.6667, 0.4372], ["Ga", 0.8333, 1.0, 0.4372], ["Ga", 0.6667, 0.1667, 0.4372], ["Ga", 0.8333, 0.5, 0.4372], ["Ga", 0.0, 0.8333, 0.4372], ["Ga", 1.0, 0.3333, 0.4372], ["N", 0.0, 0.5, 0.4233], ["N", 0.1667, 0.8333, 0.4233], ["N", 0.0, 0.0, 0.4233], ["N", 0.1667, 0.3333, 0.4233], ["N", 0.3333, 0.6667, 0.4233], ["N", 0.3333, 0.1667, 0.4233], ["N", 0.5, 0.5, 0.4233], ["N", 0.6667, 0.8333, 0.4233], ["N", 0.5, 0.0, 0.4233], ["N", 0.6667, 0.3333, 0.4233], ["N", 0.8333, 0.6667, 0.4233], ["N", 0.8333, 0.1667, 0.4233], ["Ga", 0.0, 0.5, 0.3811], ["Ga", 0.1667, 0.8333, 0.3811], ["Ga", 0.0, 0.0, 0.3811], ["Ga", 0.1667, 0.3333, 0.3811], ["Ga", 0.3333, 0.6667, 0.3811], ["Ga", 0.3333, 0.1667, 0.3811], ["Ga", 0.5, 0.5, 0.3811], ["Ga", 0.6667, 0.8333, 0.3811], ["Ga", 0.5, 0.0, 0.3811], ["Ga", 0.6667, 0.3333, 0.3811], ["Ga", 0.8333, 0.6667, 0.3811], ["Ga", 0.8333, 0.1667, 0.3811], ["N", 0.1667, 0.6667, 0.3673], ["N", 0.3333, 1.0, 0.3673], ["N", 0.1667, 0.1667, 0.3673], ["N", 0.3333, 0.5, 0.3673], ["N", 0.5, 0.8333, 0.3673], ["N", 0.5, 0.3333, 0.3673], ["N", 0.6667, 0.6667, 0.3673], ["N", 0.8333, 1.0, 0.3673], ["N", 0.6667, 0.1667, 0.3673], ["N", 0.8333, 0.5, 0.3673], ["N", 0.0, 0.8333, 0.3673], ["N", 1.0, 0.3333, 0.3673], ["H", 0.3333, 1.0, 0.3453], ["H", 0.1667, 0.1667, 0.3453], ["H", 0.3333, 0.5, 0.3453], ["H", 0.5, 0.8333, 0.3453], ["H", 0.6667, 0.6667, 0.3453], ["H", 0.6667, 0.1667, 0.3453], ["H", 0.8333, 0.5, 0.3453], ["H", 0.0, 0.8333, 0.3453], ["H", 1.0, 0.3333, 0.3453], ["Ga", 0.0047, 0.5044, 0.9986], ["Ga", 0.1675, 0.8396, 0.9969], ["Ga", 0.9953, 0.0066, 0.9986], ["Ga", 0.1634, 0.3372, 0.0034], ["Ga", 0.3397, 0.6732, 0.9968], ["Ga", 0.3292, 0.1727, 0.9975], ["Ga", 0.4982, 0.5014, 0.0026], ["Ga", 0.6654, 0.8386, 0.0022], ["Ga", 0.4963, 0.0054, 0.9975], ["Ga", 0.6652, 0.3356, 0.9983], ["Ga", 0.8308, 0.6685, 0.008], ["Ga", 0.8333, 0.1771, 0.9986], ["N", 0.1707, 0.6747, 0.012], ["N", 0.3297, 0.0057, 0.0127], ["N", 0.1632, 0.1678, 0.0139], ["N", 0.3334, 0.5049, 0.0146], ["N", 0.4982, 0.8399, 0.0134], ["N", 0.4993, 0.3343, 0.0138], ["N", 0.6652, 0.6696, 0.0158], ["N", 0.8325, 0.0074, 0.0137], ["N", 0.6625, 0.1703, 0.013], ["N", 0.8346, 0.5018, 0.0129], ["N", 0.9986, 0.8385, 0.0124], ["N", 0.9978, 0.3393, 0.0152], ["Ga", 0.1682, 0.6682, 0.0545], ["Ga", 0.3335, 0.0012, 0.0547], ["Ga", 0.1671, 0.1666, 0.0558], ["Ga", 0.333, 0.5015, 0.0562], ["Ga", 0.4983, 0.8343, 0.0554], ["Ga", 0.4995, 0.3319, 0.0556], ["Ga", 0.6649, 0.667, 0.0576], ["Ga", 0.834, 0.0022, 0.0556], ["Ga", 0.6655, 0.1662, 0.055], ["Ga", 0.8336, 0.4973, 0.0562], ["Ga", 0.003, 0.8367, 0.056], ["Ga", 0.9989, 0.3336, 0.0563], ["N", 0.0, 0.5, 0.0698], ["N", 0.1667, 0.8333, 0.0698], ["N", 0.0, 0.0, 0.0698], ["N", 0.1667, 0.3333, 0.0698], ["N", 0.3333, 0.6667, 0.0698], ["N", 0.3333, 0.1667, 0.0698], ["N", 0.5, 0.5, 0.0698], ["N", 0.6667, 0.8333, 0.0698], ["N", 0.5, 0.0, 0.0698], ["N", 0.6667, 0.3333, 0.0698], ["N", 0.8333, 0.6667, 0.0698], ["N", 0.8333, 0.1667, 0.0698], ["Ga", 0.0, 0.5, 0.112], ["Ga", 0.1667, 0.8333, 0.112], ["Ga", 0.0, 0.0, 0.112], ["Ga", 0.1667, 0.3333, 0.112], ["Ga", 0.3333, 0.6667, 0.112], ["Ga", 0.3333, 0.1667, 0.112], ["Ga", 0.5, 0.5, 0.112], ["Ga", 0.6667, 0.8333, 0.112], ["Ga", 0.5, 0.0, 0.112], ["Ga", 0.6667, 0.3333, 0.112], ["Ga", 0.8333, 0.6667, 0.112], ["Ga", 0.8333, 0.1667, 0.112], ["N", 0.1667, 0.6667, 0.1259], ["N", 0.3333, 1.0, 0.1259], ["N", 0.1667, 0.1667, 0.1259], ["N", 0.3333, 0.5, 0.1259], ["N", 0.5, 0.8333, 0.1259], ["N", 0.5, 0.3333, 0.1259], ["N", 0.6667, 0.6667, 0.1259], ["N", 0.8333, 1.0, 0.1259], ["N", 0.6667, 0.1667, 0.1259], ["N", 0.8333, 0.5, 0.1259], ["N", 0.0, 0.8333, 0.1259], ["N", 1.0, 0.3333, 0.1259], ["Ga", 0.1667, 0.6667, 0.1681], ["Ga", 0.3333, 1.0, 0.1681], ["Ga", 0.1667, 0.1667, 0.1681], ["Ga", 0.3333, 0.5, 0.1681], ["Ga", 0.5, 0.8333, 0.1681], ["Ga", 0.5, 0.3333, 0.1681], ["Ga", 0.6667, 0.6667, 0.1681], ["Ga", 0.8333, 1.0, 0.1681], ["Ga", 0.6667, 0.1667, 0.1681], ["Ga", 0.8333, 0.5, 0.1681], ["Ga", 0.0, 0.8333, 0.1681], ["Ga", 1.0, 0.3333, 0.1681], ["N", 0.0, 0.5, 0.1819], ["N", 0.1667, 0.8333, 0.1819], ["N", 0.0, 0.0, 0.1819], ["N", 0.1667, 0.3333, 0.1819], ["N", 0.3333, 0.6667, 0.1819], ["N", 0.3333, 0.1667, 0.1819], ["N", 0.5, 0.5, 0.1819], ["N", 0.6667, 0.8333, 0.1819], ["N", 0.5, 0.0, 0.1819], ["N", 0.6667, 0.3333, 0.1819], ["N", 0.8333, 0.6667, 0.1819], ["N", 0.8333, 0.1667, 0.1819], ["Ga", 0.0, 0.5, 0.2241], ["Ga", 0.1667, 0.8333, 0.2241], ["Ga", 0.0, 0.0, 0.2241], ["Ga", 0.1667, 0.3333, 0.2241], ["Ga", 0.3333, 0.6667, 0.2241], ["Ga", 0.3333, 0.1667, 0.2241], ["Ga", 0.5, 0.5, 0.2241], ["Ga", 0.6667, 0.8333, 0.2241], ["Ga", 0.5, 0.0, 0.2241], ["Ga", 0.6667, 0.3333, 0.2241], ["Ga", 0.8333, 0.6667, 0.2241], ["Ga", 0.8333, 0.1667, 0.2241], ["N", 0.1667, 0.6667, 0.2379], ["N", 0.3333, 1.0, 0.2379], ["N", 0.1667, 0.1667, 0.2379], ["N", 0.3333, 0.5, 0.2379], ["N", 0.5, 0.8333, 0.2379], ["N", 0.5, 0.3333, 0.2379], ["N", 0.6667, 0.6667, 0.2379], ["N", 0.8333, 1.0, 0.2379], ["N", 0.6667, 0.1667, 0.2379], ["N", 0.8333, 0.5, 0.2379], ["N", 0.0, 0.8333, 0.2379], ["N", 1.0, 0.3333, 0.2379], ["H", 0.3333, 1.0, 0.2599], ["H", 0.1667, 0.1667, 0.2599], ["H", 0.3333, 0.5, 0.2599], ["H", 0.5, 0.8333, 0.2599], ["H", 0.6667, 0.6667, 0.2599], ["H", 0.6667, 0.1667, 0.2599], ["H", 0.8333, 0.5, 0.2599], ["H", 0.0, 0.8333, 0.2599], ["H", 1.0, 0.3333, 0.2599], ["O", 0.5588, 0.675, 0.7442], ["O", 0.779, 0.4361, 0.8012], ["Hf", 0.6986, 0.9992, 0.6766], ["O", 0.1693, 0.0572, 0.9095], ["Hf", 0.327, 0.012, 0.9341], ["O", 0.5036, 0.8018, 0.6907], ["O", 0.732, 0.7892, 0.9125], ["Hf", 0.6786, 0.7687, 0.8707], ["O", 0.7951, 0.4569, 0.6985], ["O", 0.4414, 0.1473, 0.8342], ["Sr", 0.9679, 0.8351, 0.9241], ["N", 0.8027, 0.9762, 0.7108], ["O", 0.1496, 0.2743, 0.7535], ["O", 0.8155, 0.6579, 0.7459], ["Hf", 0.2651, 0.7394, 0.7793], ["O", 0.8944, 0.2207, 0.7507], ["O", 0.3612, 0.9807, 0.6969], ["O", 0.349, 0.5023, 0.6926], ["N", 0.3226, 0.1932, 0.9561], ["Hf", 0.3927, 0.6678, 0.7248], ["Hf", 0.7794, 0.8235, 0.7417], ["O", 0.5605, 0.5872, 0.8505], ["O", 0.777, 0.8634, 0.7835], ["Sr", 0.8367, 0.3569, 0.9244], ["Hf", 0.2739, 0.9354, 0.8399], ["O", 0.5342, 0.5004, 0.9088], ["Hf", 0.0071, 0.1458, 0.7233], ["O", 0.8309, 0.203, 0.9606], ["O", 0.4923, 0.318, 0.6904], ["Hf", 0.6877, 0.4861, 0.6682], ["O", 0.2526, 0.3902, 0.9131], ["O", 0.9896, 0.0206, 0.9584], ["O", 0.4719, 0.7036, 0.8962], ["O", 0.9542, 0.3684, 0.8559], ["Hf", 0.6002, 0.2589, 0.7965], ["O", 0.6653, 0.8156, 0.9637], ["O", 0.1213, 0.9684, 0.8498], ["Hf", 0.1376, 0.463, 0.6729], ["O", 0.253, 0.5662, 0.7553], ["N", 0.083, 0.5773, 0.7965], ["Hf", 0.3302, 0.8238, 0.6688], ["O", 0.0043, 0.9563, 0.7374], ["O", 0.3378, 0.1654, 0.6456], ["O", 0.6888, 0.1673, 0.8333], ["Hf", 0.5057, 0.3465, 0.9369], ["O", 0.1701, 0.7177, 0.8498], ["Hf", 0.5396, 0.6651, 0.9373], ["O", 0.4732, 0.0085, 0.9582], ["O", 0.3436, 0.6571, 0.6449], ["Hf", 0.4939, 0.0534, 0.7385], ["O", 0.0235, 0.4905, 0.6457], ["Sr", 0.2616, 0.2541, 0.8036], ["Sr", 0.003, 0.687, 0.7051], ["Hf", 0.1194, 0.5039, 0.8345], ["O", 0.6675, 0.3635, 0.9583], ["O", 0.919, 0.7354, 0.8054], ["O", 0.9521, 0.4801, 0.7455], ["Hf", 0.1849, 0.5097, 0.9393], ["O", 0.6451, 0.2691, 0.7507], ["O", 0.083, 0.0227, 0.7944], ["Hf", 0.0693, 0.3941, 0.7681], ["O", 0.2937, 0.2952, 0.8579], ["N", 0.3611, 0.6565, 0.9563], ["O", 0.4315, 0.7657, 0.8025], ["Hf", 0.1237, 0.126, 0.8718], ["N", 0.502, 0.9876, 0.6472], ["O", 0.5014, 0.4843, 0.6435], ["O", 0.9951, 0.1135, 0.8389], ["O", 0.1583, 0.1834, 0.6949], ["Hf", 0.1532, 0.959, 0.7631], ["O", 0.8563, 0.785, 0.8589], ["Hf", 0.5781, 0.9575, 0.8196], ["O", 0.4474, 0.9173, 0.8528], ["Sr", 0.7535, 0.0141, 0.9311], ["O", 0.7086, 0.1339, 0.8911], ["O", 0.0235, 0.5122, 0.9592], ["O", 0.1782, 0.8158, 0.6461], ["O", 0.2981, 0.8989, 0.898], ["O", 0.5555, 0.0554, 0.7825], ["Hf", 0.5246, 0.6562, 0.6659], ["O", 0.1449, 0.3348, 0.964], ["Hf", 0.8137, 0.3059, 0.7223], ["O", 0.4021, 0.8394, 0.7435], ["Hf", 0.8605, 0.1586, 0.8615], ["N", 0.6406, 0.1315, 0.7015], ["O", 0.211, 0.6481, 0.6963], ["Hf", 0.5821, 0.1925, 0.871], ["N", 0.7224, 0.9258, 0.8414], ["Sr", 0.5711, 0.444, 0.7365], ["O", 0.2562, 0.9035, 0.7984], ["O", 0.8288, 0.6366, 0.6448], ["Hf", 0.9211, 0.5998, 0.7766], ["Hf", 0.5051, 0.1452, 0.6713], ["O", 0.1346, 0.3733, 0.8075], ["O", 0.1478, 0.5883, 0.904], ["Hf", 0.3905, 0.4771, 0.8778], ["Hf", 0.912, 0.9091, 0.8198], ["O", 0.1921, 0.3483, 0.6452], ["O", 0.6482, 0.621, 0.6913], ["N", 0.9796, 0.1479, 0.8976], ["O", 0.1094, 0.7643, 0.7536], ["Sr", 0.5546, 0.6304, 0.7986], ["O", 0.1595, 0.8667, 0.9575], ["O", 0.6446, 0.3118, 0.644], ["O", 0.8255, 0.1282, 0.6469], ["O", 0.2967, 0.5658, 0.8559], ["Hf", 0.307, 0.7353, 0.8827], ["Hf", 0.3158, 0.3008, 0.6717], ["O", 0.4761, 0.1893, 0.9084], ["O", 0.3451, 0.0945, 0.7507], ["O", 0.7063, 0.3841, 0.8777], ["O", 0.5061, 0.3704, 0.7883], ["Sr", 0.8632, 0.5732, 0.8477], ["Hf", 0.132, 0.1887, 0.9361], ["O", 0.6647, 0.8279, 0.645], ["O", 0.9952, 0.321, 0.6998], ["O", 0.5213, 0.5092, 0.9633]]}, "definitions": "The barrier for holes is the channel's valence edge less the insulator's, and that for electrons is the insulator's conduction edge less the channel's. By our own rule, the glass's valence edge passes over one filled level for every 20 anions, which in oxides usually puts it 0.2 to 0.7 eV under the highest, and with nitrogen can put it further. Its conduction edge passes over up to as many empty levels that are spread over fewer than ten atoms.", "run_times": ["r²SCAN and HSE06 on the channel's crystal (4 atoms): 11 s on 16 vCPUs (Intel Xeon).", "melt, quench and vibrations of the glass with PET-MAD, 6 runs (95 atoms): 1,537 to 1,838 s each on 4 vCPUs (AMD EPYC).", "r²SCAN relaxation of the glass in the DFT code, 6 runs (95 atoms): 210 to 334 s each on 16 vCPUs (AMD EPYC).", "levels of the glass in the DFT code, once with HSE06 and twice with dielectric-dependent PBE0, 6 runs (95 atoms): 499 to 830 s each on 16 vCPUs (AMD EPYC, Intel Xeon).", "melt and quench of the insulator on the channel with PET-MAD, 10 runs (285 atoms): 581 to 1,818 s each on 16 vCPUs (AMD EPYC, Intel Xeon).", "r²SCAN relaxation of the stack in the DFT code, 10 runs (375 atoms): 458 to 1,048 s each on 16 vCPUs (AMD EPYC)."]}